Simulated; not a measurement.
{"step": "MoH(Cp)* → Mo(Cp)* + H*", "abbreviations": {"Cp": "cyclopentadienyl, C5H5"}, "face": "Mo₃Si(110)", "about": "Part of a network of reactions for the thermal atomic layer deposition of Mo3Si on itself. The slab was cut from the crystal at rev-vdW-DF2's lattice (a = 4.891 Å), and is 6.7 Å thick, with its lowest 44% of atoms held and Si outermost. In rev-vdW-DF2 it had the lowest surface energy of 15 endings of 5 low-index faces that aren't polar, each in its smallest cell, at chemical potentials midway between those of the film's equilibria with its two neighbouring solids. In rev-vdW-DF2's tests of this slab with Cl, CO and an adatom, a finer k-mesh than the energies' moved an energy of adsorption by up to 0.008 eV (0.5%), a wider cell (where the site was the same) by 0.005 eV (0.3%), and more held layers by 0.05 eV (3.1%), where the percentages are of those energies' mean size.", "method": "Plane-wave PAW DFT in our DFT code. rev-vdW-DF2 made the structures and vibrations, from starts that learned potentials proposed, and r²SCAN+rVV10, optB88-vdW and RPBE are single points on those structures. optB88-vdW is close kin to rev-vdW-DF2, so their agreement shows little, and RPBE has no dispersion, so it binds large fragments too weakly. A star marks what is adsorbed. Each fragment is alone in its cell on a clean face, where a film that grows is crowded and rough. Energies are electronic, with no zero-point energy unless they say so. The slab is Mo48Si24, with its lowest 32 atoms held, in a cell of 1.35 nm² by 22.5 Å, with a dipole correction. Its k-mesh is 2×2 shifted for structures and 3×3 shifted for energies, which are extrapolated from a Gaussian smearing of 0.2 eV. Each energy had a search for lower electronic states. rev-vdW-DF2's also tested for a magnet, and the other methods have spin only where it found one. Wavenumbers are with the slab held still, so by the reduced mass the stretch of a bond to one of its atoms is too low, by up to about half where that atom is much the lighter. Reactants and products are each at their lowest found, and apart, from runs that aren't among those timed here. Atoms count as bonded within 1.22 times the sum of their covalent radii plus 0.1 Å, and hollows of different stacking aren't told apart.", "search": "The learned potential PET-MAD began 18 scans and 40 guesses with the bonds half made, and refined the lowest, which it also tried at 24 other places. Another learned potential climbed from 32 copies of the lowest tops. DFT tried 4 of the lowest paths, and a lower one may exist. Moves between sites and conformers are taken to be faster than the step. One calculator jumped between all these structures, which is the likely cause of any warning on its trajectory's energy.", "known_errors": ["Against 15 barriers of small molecules on Ru, Rh, Ir and NiAl, derived from measurements (three are those of functionals that match molecular beams, one of them RPBE), the mean absolute error was 0.41 eV (46% of the mean size) in rev-vdW-DF2, 0.50 (55%) in r²SCAN+rVV10, 0.35 (39%) in optB88-vdW and 0.16 (18%) in RPBE. On average rev-vdW-DF2 put the 7 from the gas 0.56 eV (77%) too low, the 5 splittings on the surface 0.29 eV (31%) too low and the 3 recombinations 0.28 eV (22%) too high. In rev-vdW-DF2, 29 differences between them of over 0.2 eV (0.87 on average) were 58% off, and 86% had the right sign. So rev-vdW-DF2 missed our pass mark (0.2 eV and 25%, with differences under 50% off and 85% right in sign). RPBE met it. Trends between faces are barely tested. No measured case had a halogen, a precursor or a large ligand, or was on Mo or a silicide.", "In all 26 whole reactions that were checked against tabulated enthalpies (of metal halides, carbonyls and RuO₄), all four methods put the way from the gaseous precursor to the film too far uphill, by a mean 1.6 to 1.9 eV a molecule (47% to 57% of the mean size). Their spread doesn't show this error, and how it's shared among the steps is unknown.", "A random 162 steps were searched again on PET-MAD alone, about three times as hard and from another seed. In rev-vdW-DF2 its top was over 0.1 eV lower (about 14% of a typical barrier) in 24, and that much higher in 11. Only 10 of the lower ones were converged saddles that lead to the products, and those were at most 0.5 eV lower.", "As a test of the program alone, VASP made r²SCAN+rVV10 single points on the same structures for 1099 steps of smaller fragments without spin. Its barriers differed from our DFT code's by a mean 0.004 eV (0.6% of their mean size), and by at most 0.03."], "outcome": "The top is a saddle that was converged on DFT's forces, with a negative curvature along its mode. DFT relaxations from its two sides gave the structures before and after it. Those could stop at 0.05 eV/Å, so either may be a shelf and no true minimum.", "top_above_the_reactants_eV": {"rev-vdW-DF2": 0.38, "r²SCAN+rVV10": 0.43, "optB88-vdW": 0.36, "RPBE": 0.43, "range": "0.07 eV, 18% of their mean size (0.07 eV without RPBE)"}, "reaction_energy_eV": {"rev-vdW-DF2": 0.12, "r²SCAN+rVV10": 0.14, "optB88-vdW": 0.17, "RPBE": 0.15, "range": "0.05 eV, 34% of their mean size (0.05 eV without RPBE)", "signs": "agree"}, "rates": {"about": "By transition-state theory, at kT/h over the highest in free energy of the top and the two sides, with no tunnelling, diffusion or count of equivalent paths. Where two fragments meet, a constant is per site, and is to be multiplied by both coverages. The adsorbate's atoms vibrate harmonically on a rigid slab, with imaginary modes and those under 50 cm⁻¹ raised to that, which understates the entropy of what is loosely bound.", "°C": [200, 300, 400], "forward": {"rev-vdW-DF2_zero_point_change_to_the_top_eV": -0.06, "rev-vdW-DF2_prefactor_over_the_top_at_300_°C_per_s": "8.0e+12", "log10_rate_constant_per_s": {"rev-vdW-DF2": [9.4, 10.1, 10.6], "r²SCAN+rVV10": [8.9, 9.7, 10.2], "optB88-vdW": [9.6, 10.3, 10.7], "RPBE": [9.0, 9.7, 10.2], "range": [0.7, 0.6, 0.5], "range_without_RPBE": [0.7, 0.6, 0.5]}}, "backward": {"rev-vdW-DF2_zero_point_change_to_the_top_eV": -0.06, "rev-vdW-DF2_prefactor_over_the_top_at_300_°C_per_s": "5.7e+12", "log10_rate_constant_per_s": {"rev-vdW-DF2": [10.5, 10.9, 11.3], "r²SCAN+rVV10": [10.3, 10.7, 11.1], "optB88-vdW": [11.2, 11.5, 11.8], "RPBE": [10.4, 10.8, 11.2], "range": [0.9, 0.8, 0.7], "range_without_RPBE": [0.9, 0.8, 0.7]}}}, "in_rev-vdW-DF2": {"apart": {"MoH(Cp)*": "Mo to 3 Mo and 2 Si; H to 1 Mo", "Mo(Cp)*": "Mo to 3 Mo and 3 Si", "H*": "H to 3 Mo"}, "along_the_path": {"before": {"eV_against_the_top_on_the_structures_mesh": -0.33, "parting_Mo1–H12_Å": 1.78, "bonded": "Mo to 4 Mo and 2 Si"}, "top": {"eV_against_the_top_on_the_structures_mesh": 0.0, "parting_Mo1–H12_Å": 2.57, "bonded": "Mo to 3 Mo and 2 Si; H to 1 Mo"}, "after": {"eV_against_the_top_on_the_structures_mesh": -0.23, "parting_Mo1–H12_Å": 3.99, "bonded": "Mo to 3 Mo and 3 Si; H to 1 Mo"}}, "at_the_top": {"bonds_to_the_slab_Å": {"Mo1–Si(s)": [2.48, 2.5], "Mo1–Mo(s)": [2.72, 2.8, 3.22], "H12–Mo(s)": [1.79]}, "own_bonds_Å": {"Mo1–C2": 2.31, "Mo1–C4": 2.33, "C2–C4": 1.43, "Mo1–C6": 2.34, "C4–C6": 1.43, "Mo1–C8": 2.34, "C6–C8": 1.43, "Mo1–C10": 2.32, "C2–C10": 1.43, "C8–C10": 1.43}, "bader_charge_e": 0.02, "bader_charges_e": {"Mo1": 0.64, "C2": -0.14, "C4": -0.12, "C6": -0.12, "C8": -0.12, "C10": -0.13}, "work_function_eV": {"clean": 4.7, "with_it": 4.27}, "d_band_centre_of_the_bonded_atoms_when_clean_eV": -0.34, "largest_move_of_a_slab_atom_Å": 0.22, "wavenumbers_cm-1": "473i 62 66 74 123 149 203 335 345 368 448 579 583 788 801 805 810 815 873 883 988 992 1043 1046 1098 1241 1341 1346 1403 1404 1536 3125 3137 3145 3149 3160", "structure_Å": "Mo1 0.00 0.00 1.05; C2 0.22 1.53 2.77; H3 0.53 2.56 2.63; C4 1.08 0.42 3.07; H5 2.16 0.46 3.17; C6 0.26 -0.73 3.25; H7 0.62 -1.74 3.46; C8 -1.10 -0.35 3.08; H9 -1.97 -1.00 3.19; C10 -1.13 1.04 2.78; H11 -2.02 1.64 2.60; H12 0.11 -2.56 1.19; Mo(s) 0.25 -0.53 -1.61; Mo(s) -1.75 0.89 -1.51; Mo(s) 0.68 2.19 -0.56; Si(s) 2.30 0.20 0.09; Si(s) -1.87 -1.29 0.07; Mo(s) -0.08 -3.11 -0.51"}}, "run_times": ["a search for a fragment's poses with the learned potential PET-MAD (84 atoms): 1,348 s on 16 vCPUs (Intel Xeon).", "a search for a step's saddles with the learned potential PET-MAD (84 atoms): 1,149 s on 16 vCPUs (AMD EPYC).", "rev-vdW-DF2 search for a saddle and its ends in our DFT code, with the learned potential PET-MAD choosing the steps, 2 runs (84 atoms): 631 to 1,400 s each on 16 vCPUs (AMD EPYC, Intel Xeon).", "rev-vdW-DF2 relaxation of a slab in our DFT code (72 atoms): 31 s on 16 vCPUs (AMD EPYC).", "rev-vdW-DF2 single point on a slab in our DFT code, with a search for lower electronic states, 3 runs (72 to 84 atoms): 19 to 808 s each on 16 vCPUs (AMD EPYC, Intel Xeon).", "r²SCAN+rVV10 single point on a slab in our DFT code, with a search for lower electronic states, 2 runs (72 to 84 atoms): 95 to 139 s each on 16 vCPUs (AMD EPYC).", "optB88-vdW single point on a slab in our DFT code, with a search for lower electronic states, 2 runs (72 to 84 atoms): 30 to 89 s each on 16 vCPUs (AMD EPYC).", "RPBE single point on a slab in our DFT code, with a search for lower electronic states, 2 runs (72 to 84 atoms): 39 to 59 s each on 16 vCPUs (AMD EPYC, Intel Xeon).", "searches for saddles and their ends with a learned potential, and not DFT (84 atoms): 21 s on one shared H100.", "rev-vdW-DF2 force constants of an adsorbate by finite differences in our DFT code, 2 runs (84 atoms): 555 to 959 s each on 16 vCPUs (AMD EPYC, Intel Xeon)."]}